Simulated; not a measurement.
{"formula": "C20H8S2", "space_group": "P2_1/c", "property": "electric field gradients and quadrupole couplings", "method": {"name": "r²SCAN+rVV10", "program": "dft", "known_error": "In our tests on 74 crystals, 83 quadrupole couplings of various elements lay typically 10% from the measured ones, and within 25% four times in five, though small ones can be far off."}, "notes": ["The gradients are for atoms at rest. Vzz is the tensor's principal value of largest size. A coupling is the size of eQVzz/h, for the isotope's tabulated quadrupole moment Q (Stone, IAEA, INDC(NDS)-0833, 2021). A site's number counts its element's sites in the structure's order.", "Our tests had no ²H. Where water or a CH₃, NH₃ or NH₄ group turns, a measured coupling is an average, and can be far smaller."], "caution": "Some of these results are doubtful; see the notes after them.", "structure": {"cell": {"a": 9.59, "b": 4.321, "c": 16.836, "beta": 116.37}, "sites": [["C", "4e", 0.023, 0.2075, 0.0713], ["C", "4e", 0.0457, 0.0897, 0.641], ["C", "4e", 0.0934, 0.4942, 0.8546], ["C", "4e", 0.1248, 0.6078, 0.4884], ["C", "4e", 0.1471, 0.095, 0.0579], ["C", "4e", 0.2042, 0.0096, 0.6966], ["C", "4e", 0.2412, 0.5958, 0.9143], ["C", "4e", 0.2591, 0.6982, 0.4836], ["C", "4e", 0.3002, 0.1731, 0.1116], ["C", "4e", 0.3281, 0.1232, 0.6829], ["H", "4e", 0.0853, 0.1658, 0.303], ["H", "4e", 0.2303, 0.648, 0.2517], ["H", "4e", 0.3412, 0.511, 0.9069], ["H", "4e", 0.4453, 0.0506, 0.7272], ["S", "4e", 0.4196, 0.5168, 0.5712]], "relaxed_in": "r²SCAN+rVV10", "starting_structure": "a measured one from the Crystallography Open Database"}, "values": {"sites": {"C1": {"Vzz_1e21_V_per_m2": 2.76, "asymmetry": 0.11}, "C2": {"Vzz_1e21_V_per_m2": 2.53, "asymmetry": 0.18}, "C3": {"Vzz_1e21_V_per_m2": 2.4, "asymmetry": 0.17}, "C4": {"Vzz_1e21_V_per_m2": 2.41, "asymmetry": 0.12}, "C5": {"Vzz_1e21_V_per_m2": 2.42, "asymmetry": 0.11}, "C6": {"Vzz_1e21_V_per_m2": 2.36, "asymmetry": 0.14}, "C7": {"Vzz_1e21_V_per_m2": 2.23, "asymmetry": 0.45}, "C8": {"Vzz_1e21_V_per_m2": -2.63, "asymmetry": 0.23}, "C9": {"Vzz_1e21_V_per_m2": -2.59, "asymmetry": 0.18}, "C10": {"Vzz_1e21_V_per_m2": 2.19, "asymmetry": 0.42}, "H1": {"Vzz_1e21_V_per_m2": 2.86, "asymmetry": 0.07, "isotope": "2H", "quadrupole_coupling_size_MHz": 0.197, "highest_NQR_line_MHz": 0.152}, "H2": {"Vzz_1e21_V_per_m2": 2.85, "asymmetry": 0.08, "isotope": "2H", "quadrupole_coupling_size_MHz": 0.197, "highest_NQR_line_MHz": 0.152}, "H3": {"Vzz_1e21_V_per_m2": 2.88, "asymmetry": 0.07, "isotope": "2H", "quadrupole_coupling_size_MHz": 0.199, "highest_NQR_line_MHz": 0.153}, "H4": {"Vzz_1e21_V_per_m2": 2.89, "asymmetry": 0.08, "isotope": "2H", "quadrupole_coupling_size_MHz": 0.199, "highest_NQR_line_MHz": 0.154}, "S": {"Vzz_1e21_V_per_m2": 19.5, "asymmetry": 0.87, "Vzz_axis": "at 43° to its shortest bond (to C)", "isotope": "33S", "quadrupole_coupling_size_MHz": 32.8, "highest_NQR_line_MHz": 18.3}}}, "ground_state": {"method": "r²SCAN+rVV10", "program": "dft", "energy_above_hull_meV_per_atom": 160, "magnetic_order": "none"}, "notes_on_the_results": {"notes": ["By Löwdin's projections, S's p orbital along the axis of Vzz holds 0.96 electrons, and the two across it 1.53 each on average. These counts move charge from anions to cations, so they compare only between sites with like neighbours, and to about 0.03 electron. In our tests such counts followed large changes of a gradient, but not always those of about 10%.", "Where the asymmetry is near 1, Vzz's sign and axis say little.", "The remaining notes are on the crystal's structure and ground state.", "In our tests on crystals of molecules, so narrow a gap in r²SCAN+rVV10 was typically 25 to 40% narrower than HSE06's, which may itself be too narrow."]}, "run_times": {"this_property": ["r²SCAN+rVV10 single point with electric field gradients (60 atoms, 72 k-points): 20 s on 16 vCPUs (AMD EPYC).", "r²SCAN+rVV10 single point (60 atoms, 72 k-points): 25 s on 16 vCPUs (AMD EPYC).", "Together these used 12 vCPU-minutes."]}}